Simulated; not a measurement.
{"formula": "MgCdTe2", "space_group": "R3m", "property": "Bader charges", "method": {"name": "r²SCAN+rVV10, with Bader's analysis of the density", "program": "our DFT code", "known_error": "In our tests on over 100 crystals, our DFT code's and VASP's mean charges of an element differed by 0.01 e in the median, and by about 0.3 e at most, in perchlorates, where our DFT code's match a calculation with all the electrons."}, "notes": ["Sites are numbered by element in the order of the structure's list, and are given only where an element's atoms differ by 0.05 e or more.", "A Bader charge is not an oxidation state: in a salt it's usually smaller, and in an alloy it also counts how the atoms share the space.", "Our own script averages the atoms' charges, and gives any maximum of the density on a bond between two like atoms of a non-metal or metalloid to those atoms.", "The values leave out spin–orbit coupling.", "The remaining notes are on the crystal's structure and ground state.", "The gap in r²SCAN+rVV10 is typically 20 to 30% too narrow, by our tests.", "With spin–orbit coupling a gap in r²SCAN+rVV10 is usually too narrow, so it needn't be nearer the real one than the gap without."], "values": {"mean_charges_e": {"Mg": 1.6, "Cd": 0.61, "Te": -1.11}, "charges_of_unlike_sites_e": {"Te1": -1.35, "Te2": -0.86}, "mean_basin_volumes_Å3": {"Mg": 7.6, "Cd": 24.4, "Te": 51.9}}, "structure": {"cell": {"a": 4.585, "c": 22.402}, "sites": [["Mg", "3a", 0, 0, 0], ["Cd", "3a", 0, 0, 0.4986], ["Te", "3a", 0, 0, 0.3725], ["Te", "3a", 0, 0, 0.8756]], "relaxed_in": "r²SCAN+rVV10", "starting_structure": "a calculated one from the Alexandria database"}, "ground_state": {"method": "r²SCAN+rVV10", "program": "our DFT code", "energy_above_hull_meV_per_atom": 2, "magnetic_order": "none"}, "run_times": {"this_property": ["Our DFT code, r²SCAN+rVV10 single point with Bader charges (4 atoms, 256 k-points): 17 s on 4 vCPUs (Intel Xeon)."]}}